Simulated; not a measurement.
{"formula": "Ca2PtSn3", "space_group": "Fmmm", "property": "optical response and colour of a metal", "method": {"name": "r²SCAN", "program": "dft", "known_error": "In our tests on 21 metals, its reflectance near 633 nm missed the measured one by 4 percentage points in the median, but by 19 to 28 in copper, TiN and AuAl₂, and in an earlier test by 38 in VN."}, "notes": ["The spectrum is that of independent particles, without local fields or spin–orbit coupling. The free electrons' damping isn't calculated, but taken as 0.1 eV. The transitions between bands are smeared by 0.1 eV, and their lifetimes, which would smooth peaks and dips, are left out.", "A reflectance is a flat surface's at normal incidence, and the colour is that of its mirror reflection in daylight. They and ε are means over polarisations. The film is free-standing and has that mean ε, and the sunlight is AM1.5G. The sphere is far smaller than the wavelength, and a value for a range is a mean over photon energy. The dip is the lowest clear local minimum from 390 to 750 nm, and its place is only rough.", "The lowest plasmon is taken as the first energy at which ε₁ rises through zero with an ε₂ under 2, or under 5 if that zero is sharp. The strongest peak of energy loss can lie far higher. Over 8 eV ε₁ often grazes zero, so the plasmon can be many eV wide, and another zero could have counted. Its energy hasn't been tested against measurement."], "structure": {"cell": {"a": 9.313, "b": 8.669, "c": 16.04}, "sites": [["Ca", "8f", 0.25, 0.25, 0.25], ["Ca", "8h", 0, 0.2399, 0], ["Pt", "8i", 0, 0, 0.1653], ["Sn", "8i", 0, 0, 0.3261], ["Sn", "16n", 0.2574, 0, 0.4133]], "relaxed_in": "r²SCAN", "starting_structure": "a guess, made by putting other elements into a known structure and scaling its cell"}, "values": {"unscreened_plasma_energy_of_free_electrons_eV": 3.09, "least_unscreened_plasma_energy_over_polarisations_eV": 3.02, "polarisation_of_plasmon_and_onset": "none, as they are those of the mean ε", "lowest_plasmon_eV": 12.8, "interband_onset_eV": null, "reflectance_percent": {"450 nm": 43, "550 nm": 51, "633 nm": 52, "650 nm": 52}, "permittivity_at_633_nm": {"ε1": 3.2, "ε2": 25}, "dip_in_reflectance": {"wavelength_nm": 420, "reflectance_percent": 42}, "interband_ε2": {"0.5 eV": 36, "0.75 eV": 26, "1 eV": 18, "1.25 eV": 12, "1.5 eV": 14, "2 eV": 24, "3 eV": 13, "5 eV": 6.2}, "colour_CIELAB": {"L*": 76, "a*": -1, "b*": 7, "C*": 7}, "sunlight_absorbed_by_an_opaque_piece_percent": 50, "daylight_through_a_10_nm_film_percent": 24, "width_of_hyperbolic_range_eV": 0.0, "absorption_of_a_small_sphere_in_water_um2_per_um3": {"400 to 700 nm": 16, "700 to 1350 nm": 7.3}, "mean_interband_ε2_from_800_to_2500_nm": 20}, "ground_state": {"method": "r²SCAN", "program": "dft", "energy_above_hull_meV_per_atom": 111, "magnetic_order": "none"}, "notes_on_the_results": {"notes": ["The free electrons' plasma energy is 3.09 eV (3.0 along a, 3.1 along b and 3.1 along c). The mean ε₁ first rises through zero at 1.09 eV, but with an ε₂ of 16 that is too damped to count as a plasmon. The lowest zero that is sharp, or has little loss, is the plasmon at 12.80 eV.", "Up to 8 eV, the mean ε₂ of the transitions between bands has a local peak of 25 at 1.9 eV. It is already over 1 at 0.3 eV, the lowest energy that is looked at, so no onset is given. A clear window, in which it stays under 1 just above the plasmon, is looked for only where the plasmon lies under 5 eV.", "At 633 nm, by axis, ε is 2.5 + 35i along a, 1.3 + 7.8i along b and 5.7 + 32i along c. Depending on the polarisation, it reflects 61% along a, 35% along b and 59% along c, a contrast of 26 points.", "The absorption of a small sphere of it in water has no strong, clear peak between 0.5 and 5 eV, but rises to 71 μm² per μm³ by 5 eV. The sphere's plasmon needs ε₁ near −3.5 and a small ε₂.", "From 2.99 eV to 6.16 eV, ε₁ is negative for one polarisation and positive for another, and that is the widest of several such stretches. But to count as hyperbolic it has to be larger in size than ε₂ in both, and no such range is 0.05 eV wide. Within that stretch it comes nearest at 4.65 eV, where ε is −3.9 + 7.4i along a, 3.5 + 5.7i along b and −5.0 + 8.3i along c."]}, "run_times": {"this_property": ["r²SCAN single point with independent-particle optics (12 atoms, 192 k-points, 48-point k-mesh for the optics, 200 bands, k·p interpolation between the k-points): 3.2 min on 4 vCPUs (Intel Xeon)."]}}